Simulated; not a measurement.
{"formula": "KSb(PO4)2", "space_group": "R-3", "property": "phonon spectrum", "method": {"name": "harmonic phonons by finite displacements in r²SCAN", "program": "The DFT code for the forces and phonopy 4.13 for the interpolation, with our own scripts for the force constants and sums", "known_error": "In our tests of r²SCAN on insulators without moments, the highest optical frequency at Γ, without any longitudinal shift, was typically 1.3% from the measured one (91 crystals) and the entropy at 298 K 1.2% (62), with nine in ten within about 6 and 4%, but one soft polar mode was 30% too low."}, "notes": ["The force constants are from frozen waves at 4 distinct wavevectors, on a superlattice that is at least 9 Å across.", "The LO–TO splitting is from Born charges and ε∞ found by perturbation theory with r²SCAN.", "The optical frequencies at Γ are without the shift of the longitudinal modes.", "On a superlattice under 10 Å across the displacements may be off by 5% or more, since it has few of the long waves on which they rest.", "The sums over the modes are given whether or not the crystal survives to each temperature, and leave out anharmonicity and thermal expansion.", "An instability between the calculated wavevectors could be missed, as could a weak one to a uniform strain.", "The Debye temperature is that of a Debye spectrum with the same mean frequency, and can lie far from the usual one, which rests on the sound waves.", "The dispersion's lines are in the reciprocal axes of the conventional cell, and run from Γ up to the wave that doubles the primitive cell. A point with * is interpolated, which is least sure for the lowest branches, and can make a real mode imaginary. At ζ = 0 the longitudinal modes have their shift for that direction. On a superlattice under 10 Å across, a low mode with * can be off by half or more, as one was in our test of HfVGe. Here the interpolation may well make the lowest modes too soft.", "Wavevectors q are in the reciprocal axes of the conventional cell.", "The values leave out spin–orbit coupling.", "The remaining notes are on the crystal's structure and ground state.", "The gap in r²SCAN is typically 20 to 30% too narrow, by our tests."], "caution": "Some of these results are doubtful; see the notes after them.", "values": {"has_imaginary_modes": false, "highest_frequency_cm-1": 1289, "optical_frequencies_at_gamma_cm-1": [79, 79, 91, 141, 141, 150, 150, 231, 231, 248, 272, 277, 277, 393, 418, 418, 436, 436, 445, 507, 514, 622, 622, 626, 626, 915, 915, 959, 959, 1001, 1012, 1224, 1287], "highest_longitudinal_frequency_at_gamma_cm-1": 1289, "frequencies_at_zone_boundary_cm-1": {"q = (0, 0, 3/2)": [36, 36, 36, 71, 71, 115, 136, 136, 156, 156, 226, 226, 250, 280, 280, 283, 393, 420, 420, 435, 435, 447, 514, 528, 622, 622, 626, 626, 915, 915, 959, 959, 1012, 1021, 1287, 1289], "q = (0, 1/2, 1)": [49, 78, 84, 103, 110, 148, 151, 169, 171, 185, 220, 239, 241, 276, 279, 289, 384, 401, 419, 428, 430, 462, 499, 500, 609, 642, 643, 664, 918, 962, 973, 985, 1003, 1099, 1233, 1240], "q = (1/2, 0, 1/2)": [76, 80, 82, 103, 103, 153, 160, 165, 169, 180, 218, 236, 238, 276, 283, 290, 384, 403, 418, 428, 430, 458, 500, 500, 609, 641, 642, 667, 918, 962, 973, 988, 1002, 1101, 1233, 1238]}, "dispersion_cm-1": {"(ζ, 0, 0)": {"ζ = 0": [0, 0, 0, 79, 89, 91, 141, 141, 150, 156, 231, 231, 248, 272, 277, 326, 393, 418, 435, 436, 436, 445, 507, 514, 622, 622, 626, 649, 915, 915, 959, 1001, 1012, 1088, 1224, 1287], "ζ = 3/4*": [38, 67, 82, 85, 95, 115, 145, 150, 167, 182, 219, 234, 257, 259, 286, 298, 397, 412, 414, 428, 439, 447, 498, 511, 615, 628, 642, 659, 916, 951, 962, 996, 1000, 1069, 1246, 1262], "ζ = 3/2": [49, 78, 84, 103, 110, 148, 151, 169, 171, 185, 220, 239, 241, 276, 279, 289, 384, 401, 419, 428, 430, 462, 499, 500, 609, 642, 643, 664, 918, 962, 973, 985, 1003, 1099, 1233, 1240]}, "(ζ, ζ, 0)": {"ζ = 0": [0, 0, 0, 79, 89, 91, 141, 141, 150, 156, 231, 231, 248, 272, 277, 326, 393, 418, 435, 436, 436, 445, 507, 514, 622, 622, 626, 649, 915, 915, 959, 1001, 1012, 1088, 1224, 1287], "ζ = 1/3*": [75, 76, 93, 94, 138, 152, 157, 157, 185, 206, 209, 210, 261, 264, 265, 284, 412, 415, 415, 427, 430, 430, 499, 499, 604, 640, 658, 659, 950, 951, 965, 994, 994, 1098, 1233, 1233], "ζ = 1/2": [49, 78, 84, 103, 110, 148, 151, 169, 171, 185, 220, 239, 241, 276, 279, 289, 384, 401, 419, 428, 430, 462, 499, 500, 609, 642, 643, 664, 918, 962, 973, 985, 1003, 1099, 1233, 1240]}, "(0, 0, ζ)": {"ζ = 0": [0, 0, 0, 79, 79, 124, 141, 141, 150, 150, 231, 231, 248, 277, 277, 283, 393, 418, 418, 436, 436, 447, 514, 528, 622, 622, 626, 626, 915, 915, 959, 959, 1012, 1021, 1287, 1289], "ζ = 3/4*": [24, 24, 25, 76, 76, 120, 138, 138, 154, 154, 228, 228, 249, 278, 278, 283, 393, 419, 419, 436, 436, 447, 514, 528, 622, 622, 626, 626, 915, 915, 959, 959, 1012, 1021, 1287, 1289], "ζ = 3/2": [36, 36, 36, 71, 71, 115, 136, 136, 156, 156, 226, 226, 250, 280, 280, 283, 393, 420, 420, 435, 435, 447, 514, 528, 622, 622, 626, 626, 915, 915, 959, 959, 1012, 1021, 1287, 1289]}}, "density_of_states": {"bin_width_cm-1": 100, "percent_of_modes": [12, 16, 16, 3, 17, 3, 11, 0, 0, 12, 5, 0, 6]}, "mean_frequency_cm-1": 479, "mean_frequency_by_element_cm-1": {"K": 88, "Sb": 242, "P": 642, "O": 516}, "debye_temperature_of_the_mean_frequency_K": 918, "widest_gap_cm-1": 248, "branch_groups": [{"branches": 16, "range_cm-1": [0, 326], "kinetic_energy_percent": {"O": 56, "K": 19, "Sb": 15, "P": 10}}, {"branches": 6, "range_cm-1": [384, 462], "kinetic_energy_percent": {"O": 84}}, {"branches": 2, "range_cm-1": [494, 528], "kinetic_energy_percent": {"O": 80, "P": 19}}, {"branches": 4, "range_cm-1": [604, 667], "kinetic_energy_percent": {"O": 64, "P": 31}}, {"branches": 6, "range_cm-1": [915, 1101], "kinetic_energy_percent": {"O": 78, "P": 22}}, {"branches": 2, "range_cm-1": [1224, 1289], "kinetic_energy_percent": {"O": 59, "P": 41}}], "zero_point_energy_meV_per_atom": 89.0, "vibrational_free_energy_meV_per_atom": {"50 K": 89, "100 K": 87, "200 K": 78, "298 K": 62, "600 K": -17, "1000 K": -173}, "vibrational_entropy_J_per_K_mol_atoms": {"50 K": 1.7, "100 K": 5.2, "200 K": 12.2, "298 K": 18.1, "600 K": 31.5, "1000 K": 43.1}, "isochoric_heat_capacity_J_per_K_mol_atoms": {"50 K": 3.2, "100 K": 7.3, "200 K": 13.0, "298 K": 16.5, "600 K": 21.6, "1000 K": 23.6}, "isochoric_specific_heat_at_298_K_J_per_g_K": 0.564, "mean_on_site_force_constant_N_per_m": {"K": 20, "Sb": 634, "P": 1007, "O": 358}, "rms_displacement_along_one_axis_at_298_K_Å": null, "rms_displacement_along_one_axis_at_0_K_Å": null, "rms_displacement_by_axis_at_298_K_Å": null}, "structure": {"cell": {"a": 4.784, "c": 25.423}, "sites": [["K", "3a", 0, 0, 0], ["Sb", "3b", 0, 0, 0.5], ["P", "6c", 0, 0, 0.2355], ["O", "6c", 0, 0, 0.2936], ["O", "18f", 0.017, 0.3787, 0.8792]], "relaxed_in": "r²SCAN", "starting_structure": "a calculated one from the Materials Project"}, "ground_state": {"method": "r²SCAN", "program": "dft", "energy_above_hull_meV_per_atom": 0, "magnetic_order": "none"}, "notes_on_the_results": {"notes": ["The zone's boundary is listed only where a wave doubles the cell. The softest mode there has 41% of its kinetic energy on Sb, 40% on O and 19% on P, and moves the atoms mostly perpendicular to c.", "Every element moves unusually far, at least in one direction, so the interpolation may have made a sound branch too soft. So the displacements are unsettled and may be far off, and the sums at 50 to 200 K are less sure than the rest."]}, "run_times": {"this_property": ["r²SCAN single point, 15 runs (12 atoms, 128 k-points): 15 to 29 s each on 4 vCPUs (AMD EPYC), summing to 6.7 min.", "r²SCAN single point, 45 runs (24 atoms, 64 k-points): 10 to 21 s each on 16 vCPUs (AMD EPYC), summing to 9.7 min.", "r²SCAN DFPT permittivity and Born charges with their ground state (12 atoms, 64 k-points, further k-points of its own for the field's response): 11 s on 16 vCPUs (AMD EPYC).", "phonopy, phonon spectrum and thermal properties from given force constants (12 atoms): 6 s on 4 vCPUs (AMD EPYC).", "phonopy, phonon density of states from given force constants (12 atoms): 4 s on 4 vCPUs (AMD EPYC).", "phonopy, phonon dispersion from given force constants (12 atoms): 1 s on 4 vCPUs (AMD EPYC).", "Together these used 3.1 vCPU-hours."]}}